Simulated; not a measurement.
{"formula": "Ca4SiN4", "space_group": "P2_1/c", "property": "point defect", "of": {"defect": "Cr on Ca's site", "site": ["Ca", "4e", 0.0459, 0.0805, 0.3787]}, "method": {"name": "r²SCAN supercell at one k-point, searched from several starting structures in PBEsol, corrected for its size, and set against HSE06's band edges", "program": "VASP 6.6.1, with our DFT code for the band edges and the permittivity, and pydefect 0.10.1 for the correction", "known_error": "Twenty-nine levels of Ti to Cu, nearly all in tetrahedral semiconductors, were 0.2 eV from measured ones on average, but both in gaps of over 3.5 eV were 0.8 too high; formation energies were 0.5 eV off for Schottky and Frenkel pairs, nearly all in halides, and a like calculation of neutral oxygen vacancies was 0.8 eV off."}, "notes": ["The remaining notes are on the crystal's structure and ground state.", "The gap in r²SCAN is typically 20 to 30% too narrow, by our tests."], "caution": "Some of these results are doubtful; see the notes after them.", "structure": {"cell": {"a": 9.138, "b": 5.958, "c": 10.952, "beta": 116.29}, "sites": [["Ca", "4e", 0.0459, 0.0805, 0.3787], ["Ca", "4e", 0.149, 0.0776, 0.154], ["Ca", "4e", 0.3548, 0.6514, 0.2317], ["Ca", "4e", 0.4194, 0.244, 0.4563], ["Si", "4e", 0.233, 0.6464, 0.4516], ["N", "4e", 0.0941, 0.7458, 0.5114], ["N", "4e", 0.1626, 0.0684, 0.8256], ["N", "4e", 0.3001, 0.621, 0.8885], ["N", "4e", 0.3984, 0.5306, 0.6047]], "relaxed_in": "r²SCAN", "starting_structure": "a measured one from the Crystallography Open Database"}, "values": {"host_band_gap_eV": 2.46, "stable_charges": [4, 3, 2, 1, 0], "further_charges_may_be_stable": true, "transition_levels": [{"charges": "+4/+3", "above_valence_band_eV": 0.36, "below_conduction_band_eV": 2.1}, {"charges": "+3/+2", "above_valence_band_eV": 0.51, "below_conduction_band_eV": 1.95}, {"charges": "+2/+1", "above_valence_band_eV": 1.09, "below_conduction_band_eV": 1.37}, {"charges": "+1/0", "above_valence_band_eV": 1.49, "below_conduction_band_eV": 0.97}], "formation_energy_with_fermi_level_at_valence_band_top_eV": {"+4": -1.45, "+3": -1.09, "+2": -0.58, "+1": 0.51, "0": 2.01}, "formation_energy_with_fermi_level_in_mid_gap_eV": 1.74, "growth_for_these_energies": {"favours_the_defect": "most", "chemical_potentials_from_elements_at_0_K_eV": {"Cr": -0.31, "Ca": -0.25}, "in_equilibrium_with": ["solid Ca₅Si₂N₆ from the Materials Project", "solid Ca₂N from the Materials Project", "solid Ca₃CrN₃ from the Materials Project"]}, "unpaired_electrons": {"+4": 0, "+3": 1, "+2": 2, "+1": 3, "0": 4}, "capture_of_a_carrier": {"charge_before": 2, "captures": "electron", "zero_phonon_line_eV": 1.37, "relaxation_energy_eV": 1.01, "mean_phonon_energy_meV": 53, "huang_rhys_factor": null, "classical_barrier_to_nonradiative_capture_eV": 0.03, "emission_peak_if_radiative_eV": null, "emission_width_at_300_K_eV": null}}, "ground_state": {"method": "r²SCAN", "program": "our DFT code", "energy_above_hull_meV_per_atom": 0, "magnetic_order": "none"}, "notes_on_the_results": {"notes": ["Charges from +4 to 0 were calculated, in a supercell of 72 atoms whose images lie 10.9 Å apart. There, at one mean-value k-point, away from Γ, VASP relaxed 31 defect structures with PBEsol, and then, with r²SCAN, the best at each charge that the defect held. A relaxation stops, often at its first step in the second functional, once it is predicted to gain under 4 meV more in the first or 8 meV in the second, and that gain is counted. One that runs out of steps may have up to 50 meV left. The size correction (after Kumagai and Oba) uses a static permittivity of 13.2 to 17.7 by axis. Of three sites it is on the one that is lowest at a charge of +4, by 0.20 and 0.33 eV in PBEsol. Its other charges were started only there, and on another site its levels may differ. Of the four sites that Ca has, only three were calculated.", "Aligned by the mean electrostatic potential, HSE06's valence-band top lies 0.52 eV below r²SCAN's, and its conduction-band bottom 0.11 eV above r²SCAN's, whose gap is 1.84 eV with the supercell's settings. Unless it is said below, a deep level stays put while those edges move, so its depth changes by that edge's shift.", "At a charge of +4, it has 4 N at 1.76 to 1.82 Å, where Ca had 5 N at 2.35 to 2.57 Å (of which 1 N is now 3.36 Å away), and lies 0.4 Å off the site, and one N atom has moved 1.0 Å towards the defect's site. At a charge of +3, with one unpaired electron and 83% of the atoms' spin on one Cr, it has 4 N at 1.84 to 1.90 Å, where Ca had 5 N at 2.35 to 2.57 Å (of which 1 N is now 3.26 Å away), and lies 0.4 Å off the site, and one N atom has moved 0.9 Å towards the defect's site. At a charge of +2, with two unpaired electrons and 90% of the atoms' spin on one Cr, it has 4 N at 1.92 to 1.96 Å, where Ca had 5 N at 2.35 to 2.57 Å (of which 1 N is now 3.15 Å away), and lies 0.3 Å off the site, and one N atom has moved 0.8 Å towards the defect's site. At a charge of +1, with three unpaired electrons and 94% of the atoms' spin on one Cr, it has 5 N at 2.01 to 2.62 Å, where Ca had 5 N at 2.35 to 2.57 Å, and lies 0.3 Å off the site. At a charge of 0, with four unpaired electrons and 94% of the atoms' spin on one Cr, it has 4 N at 2.11 to 2.37 Å, where Ca had 5 N at 2.35 to 2.57 Å (of which 1 N is now 2.58 Å away), and lies 0.4 Å off the site.", "At a charge of +2 the defect can capture an electron from the conduction-band bottom, which frees 1.37 eV. The atoms then move, by 5.9 amu^½ Å in mass-weighted distance, and give 1.01 eV to phonons, so the emission peaks at 0.36 eV. Of that relaxation, 0.23 eV is the correction for the cell's size, mostly for the ions' polarisation beyond it. The motion and its forces are only those within the cell. By the forces that set off that motion, the phonons' mean energy is 53 meV, and so the Huang–Rhys factor is 19. That makes the band 0.55 eV wide at half its height in the cold, and 0.62 eV at 300 K. The two states' parabolas cross 0.03 eV up, which is the classical barrier to capture without light. Any error in HSE06's gap passes into these energies. Stiff modes rule the phonons' mean energy, and far softer ones the atoms' motion, so that Huang–Rhys factor can't be trusted. This isn't the light of a transition within Cr's own d or f shells, which wasn't calculated. By these energies so much of what the capture frees goes to phonons that it would hardly give light, so its peak and width are only for information. In our tests in GaN, this method's emission peaks were 0.15 to 0.9 eV too low.", "Where Cr has a partly filled d or f shell, its levels are less sure, since r²SCAN misplaces such a shell. No run was made at a negative charge, since the search stops where PBEsol shows no level of the defect's own for more electrons, so such a state isn't ruled out.", "N₂ is taken as no richer than at 1000 K and 1 bar, and all else is at 0 K. With the Fermi level less than 0.36 eV above the valence-band top its energy is below zero, so it would form until it had pushed the Fermi level back.", "The size correction reaches 2.2 eV, so the energy at a charge of +4 is less sure. The level (+4/+3) lies inside r²SCAN's own valence band, and would leave the gap if it moved with that edge to HSE06's. The level (+3/+2) lies inside r²SCAN's own valence band, and would leave the gap if it moved with that edge to HSE06's. By this method, the last hole at a charge of +4 is bound hardly more deeply, if at all, than one that traps itself in the perfect crystal, which gains 0.31 eV with its self-interaction avoided. So it may belong or pass to the host, and that charge may not be stable. The charge +3 is stable by only 0.07 eV, which is within this method's error, so it may not be stable at all. Only the nearest neighbours are listed, so longer bonds may be left out. HSE06 often makes so wide a gap too narrow, by a few tenths of an eV or, in the widest, by over 2 eV, so levels may lie further from one edge or both than is given, and one just inside the true gap may be missed. The edges' error also passes into the formation energies of charged states, and of those with a shallow or localised carrier.", "The remaining notes are on the crystal's structure and ground state.", "Learned potentials relaxed some other structures of this formula and put them higher, and DFT didn't calculate them, so one may still be lower."]}, "run_times": {"this_property": ["Our DFT code, r²SCAN single point (36 atoms, 24 k-points): 13 s on 4 vCPUs (Intel Xeon 6975P-C).", "Our DFT code, HSE06 single point (36 atoms, 24 k-points): 2.1 min on 32 vCPUs (AMD EPYC).", "Our DFT code, r²SCAN single point with band energies (36 atoms, 50 k-points, bands at 4 k-points): 9 s on 16 vCPUs (AMD EPYC).", "Our DFT code, r²SCAN DFPT Γ-point phonons, permittivity and Born charges with their ground state (36 atoms, 36 k-points, further k-points of its own for the field's response): 1.9 min on 16 vCPUs (AMD EPYC).", "pydefect, finite-size charge corrections, 30 runs: 2 to 3 s each on 4 vCPUs, summing to 66 s.", "Its runs, timed or not, include those on the perfect crystal, and any on an element, but not those behind its hull of competing phases."]}}